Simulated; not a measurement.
{"film": "amorphous Ga₂O₃", "defect": "a proton", "series": "Protons in whole cells of amorphous In–Ga–Zn oxides, from film to film", "method": "Plane-wave PAW DFT in our DFT code, at the one k-point (¼, ¼, ¼) and at the film's own fixed lattice. r²SCAN found the structures, with the middle of a smooth cutoff at 330 eV in the searches and then at 540 eV. HSE06, DD-PBE0 and HISS are single points at those structures, at 510 eV. DD-PBE0 has 1/ε∞ = 0.307 of exact exchange, by the film's calculated ε∞, and HISS is a double range-separated hybrid. An even number of electrons was relaxed without spin, and then tested for a lower magnetic state in r²SCAN, but not in the hybrids. \"HSE06, relaxed\" has each structure converged again in HSE06. The search alone was at the k-point (½, ½, ½). A site is named by the metals about its O in the perfect film. The proton was relaxed from three starts on every O, and from more on the lower ones, with no anneal of the film. The hydride was relaxed in holes throughout the cell, and again about the lowest. A minimum or a hop wasn't kept if its atoms that move over 0.5 Å are 20 or more, and form a chain across the cell, and so join their own images. A glass can relax for good when it's disturbed. So at low or limiting minima the defect was undone and the film relaxed, and any gain of over 0.05 eV was added back there, and at each minimum that is nearer to that film than to the first. That test can miss a gain, so a low site may still owe some of its depth to one. It can also find a gain that a form hadn't taken, which puts that form too high. At −1, H was also searched throughout the cell as a hydroxyl beside two electrons that metals trap, mostly by drawing two metals together as the O between them made way. That search was at (¼, ¼, ¼), and passed over any form whose undoing left the glass itself lower. Each such form has its own correction for images. It had no hops, so how fast it arises is unknown. The table's energies are r²SCAN single points at 540 eV on the search's structures. An O's lowest minimum may also be one that the search for hops came upon, and the low sites were searched hardest. The cell's lowest were relaxed again at 540 eV. A linear fit of ours, of the hybrids' energies to interatomic distances, then picked any further minima of charge +1 that a hybrid might put under the lowest, and up to three of those were converged too. One was passed over if it lay in another relaxed film, or if its own or a neighbour's undoing showed a gain in r²SCAN, or by that fit one of over half its depth in a hybrid. No value is the fit's. A formation energy has the Fermi level at the same method's conduction edge, with the atoms at rest, counts O from ½O₂ and H from ½H₂, and has Kumagai and Oba's correction for a charge's images, as the mean over the cell's converged structures at that charge. The level is the Fermi level at which the lowest forms that were found at the two charges tie, wherever they lie in the cell. It's counted from that edge, so one in the gap is negative. Lengths, charges and harmonic wavenumbers are r²SCAN's. In, Ga and Zn count as bonded to O within 2.65, 2.35 and 2.5 Å, and to H within 2.45, 2.2 and 2.25. A bond to O is broken or made if it passes that by 0.15 Å on both sides.", "film's_making": "The film is modelled by 8 cubic, periodic and stoichiometric cells of 180 atoms, with no surface and no hydrogen of their own. A learned potential cooled each from a melt, at 10 K/ps from 1,900 to 700 K, at no pressure. r²SCAN relaxed the cells to zero pressure, though a cube keeps a shear stress of about 1 GPa, and aged them: it put a vacancy (neutral, and +2) or a proton at each O, or a hydride beside each metal atom, relaxed, undid that and relaxed again, and kept any form that was over 0.04 eV lower with no O–O or metal–metal bond. A wider search can still find lower ones. A sputtered or ALD film isn't made so, and its structure may differ.", "known_errors": "In six cells of different compositions, r²SCAN's search for the proton went on with more starts at every O and about 70% more hops, which lowered the lowest site in one, by 0.06 eV. An anneal by a learned potential, of 32 ps at up to 900 K, then led to a deeper site in two, by 0.12 and 0.18 eV (9 and 15% of the long-range barrier), or in all six, by up to 0.5, if changes that span the cell count. None of those cells was of lowered density. Some of a site's depth in a hybrid may be a gain of the film's that r²SCAN lacks. The remaining tests were of defects at single sites in such films. Forms in five compositions were relaxed again in cells eight times as large, in r²SCAN at the lower cutoff and with no new search. Some bare vacancies then gave their electrons to the band, and fell by 0.4 to 1.5 eV (30% of r²SCAN's gap or more), so the small cell can hold forms that a film wouldn't. They were all three neutral ones whose filled level lay within 0.3 eV of the conduction edge, three of 13 from there to 0.7, and seven of nine at +1 within 0.6, but none of 13 deeper forms. With electrons kept at the defect, 39 levels moved by 0.05 eV (root mean square; 4% of that gap), and 81 formation energies by 0.06, but 20 others, in which more than five atoms move over 0.5 Å, by 0.18 (15%). At the same structures, 16 r²SCAN levels differed in VASP by 0.04 eV, and 40 formation energies by 0.07 (root mean squares; 3 and 5% of the gap). From each method's conduction edge, 29 levels lay on average 0.57 eV higher in r²SCAN than in the RPA with G₀W₀'s edge, and 0.40 higher in HSE06 (19 and 14% of G₀W₀'s gap). DD-PBE0's and HISS's differed from the RPA's by 2 and 5% of it (root mean squares), though their gaps are 17% wider. Those tests were made before the hydroxyl was searched at −1. With about twice the starts its energy stayed within 0.05 eV at 17 of 24 sites, fell at six, by up to 0.3 eV (about 25% of r²SCAN's gap), and rose at one, by 0.4. A site then also starts from the whole cell's other minima, which lowered about one in eight, by a median of 0.3 eV and up to 1.2. Others may be missed by as much. In cells eight times as large, 20 forms with two electrons trapped beside one H were relaxed again too. Five of the nine whose filled level lay over r²SCAN's conduction edge or within 0.3 eV of it gave them to the band, but none of 11 deeper ones. With their electrons kept, their levels moved by 0.05 eV (root mean square; 3% of r²SCAN's gap). With the hydroxyl, 13 r²SCAN levels differed in VASP by 0.02 eV (2% of the gap), and 11 lay on average 0.57 eV over the RPA's, HSE06's 0.36 over, DD-PBE0's 0.04 under and HISS's 0.06 over (19, 12, 1 and 2% of G₀W₀'s gap). The correction for images puts its whole charge at the H, which by a model of two point charges lowers its level by about 0.02 eV.", "lab_check": "We found no measured thermodynamic level or formation energy of this defect in an amorphous film, so those and their trends with composition are unchecked. r²SCAN and HSE06 make H a shallow donor in crystalline ZnO, In₂O₃ and β-Ga₂O₃, as H or muonium is observed to be, while DD-PBE0 and HISS put its (+1/−1) level 0.3 eV under β-Ga₂O₃'s conduction edge. In dense amorphous InGaZnO₄ each method makes the lowest H⁺ stabler than the lowest H⁻ up to the conduction edge, in all eight cells, and in HSE06 no neutral atom was stable at any of 58 sites, as measured carriers and muons imply. A hydroxyl beside two trapped electrons, which was searched after that check, is stabler than the cell's lowest H⁺ at the edge in one of them in DD-PBE0 and HISS, and in none in r²SCAN or HSE06. With no bar set, H⁻'s filled level there (at the 50 or so sites where it stood out from the valence band) was on average 27% shallower in HSE06 than a measured state that grows with H but may be OH's, and 3 to 6% deeper in HISS and DD-PBE0. Five of hydrogen's harmonic wavenumbers in crystalline ZnO and In₂O₃ were 5.3% from measured ones in r²SCAN (root mean square, with the stretches' anharmonicity taken out), which just misses our bar of 5%. HSE06's gap of amorphous InGaZnO₄ is 21% under measured ones, and DD-PBE0's and HISS's are 8 to 9% over.", "cell": {"name": "cell 8", "atoms": "Ga72 O108", "side_Å": 12.96, "film's_density_g/cm³": 5.26, "defects_per_cm³": "5e+20"}, "table_in_r²SCAN": {"columns": "the O and its metals; and at its lowest minimum, H's distances to that O and to the next in Å, the furthest move of an atom of the film in Å, and the energy. Energies are in eV, over the table's lowest.", "rows": ["72 Ga2 0.977 2.28 0.2 0.03", "73 Ga3 0.985 1.81 0.8 0.89", "74 Ga3 1.001 1.73 0.8 0.80", "75 Ga3 1.002 1.64 0.5 0.81", "76 Ga3 0.993 1.64 1.1 0.75", "77 Ga3 0.974 2.01 1.0 0.44", "78 Ga3 0.971 2.29 0.8 0.74", "79 Ga3 0.968 2.24 0.2 0.76", "80 Ga3 0.990 2.01 0.6 0.55", "81 Ga3 0.975 2.39 0.6 1.61", "82 Ga3 1.011 1.63 0.8 0.75", "83 Ga3 0.969 2.47 0.6 0.51", "84 Ga3 0.976 1.88 1.0 0.24", "85 Ga3 0.981 1.94 1.0 0.44", "86 Ga3 0.981 2.01 0.6 0.27", "88 Ga3 0.982 1.80 1.0 0.86", "89 Ga3 0.984 1.83 0.6 0.40", "90 Ga3 0.981 1.78 0.8 0.57", "92 Ga3 1.028 1.43 1.0 0.54", "93 Ga3 0.972 2.37 0.9 0.99", "94 Ga3 0.988 1.77 0.7 0.97", "95 Ga3 0.981 2.04 0.7 1.39", "96 Ga3 0.977 2.35 0.2 1.30", "97 Ga3 0.967 2.26 0.6 0.85", "98 Ga4 0.988 1.69 0.4 1.35", "99 Ga3 0.977 1.95 0.9 1.06", "100 Ga3 0.990 1.84 1.0 0.58", "101 Ga3 0.984 2.16 0.6 1.01", "102 Ga3 0.973 2.39 0.2 0.01", "103 Ga3 0.970 2.24 0.2 1.02", "104 Ga3 0.980 2.22 0.6 0.80", "105 Ga3 1.010 1.57 0.5 1.13", "106 Ga3 0.973 2.03 0.6 0.94", "107 Ga3 0.970 2.47 0.6 0.88", "108 Ga3 0.984 1.91 1.1 0.57", "109 Ga3 0.973 2.15 0.6 0.53", "110 Ga3 0.977 1.91 0.6 1.57", "111 Ga3 0.977 2.03 0.8 1.07", "112 Ga3 0.973 2.73 0.3 1.55", "113 Ga3 0.992 1.87 0.9 0.78", "114 Ga3 0.972 2.33 0.4 1.02", "115 Ga3 0.978 2.22 0.6 1.24", "116 Ga3 0.973 2.07 1.0 0.67", "117 Ga4 0.969 2.13 0.8 1.07", "118 Ga3 0.973 2.52 0.8 1.16", "119 Ga4 0.974 1.98 0.5 1.14", "120 Ga3 1.022 1.44 1.1 0.47", "121 Ga4 0.974 2.05 0.6 0.61", "122 Ga3 0.972 2.10 1.1 1.14", "123 Ga3 0.978 2.07 0.3 0.72", "124 Ga3 0.972 2.50 0.2 0.98", "125 Ga3 1.070 1.36 1.3 0.30", "126 Ga3 0.985 2.14 0.4 1.07", "127 Ga3 0.978 1.85 1.1 0.54", "128 Ga3 0.977 1.94 0.3 0.66", "129 Ga3 0.983 1.74 0.4 0.88", "130 Ga3 0.990 1.87 0.5 0.96", "131 Ga3 1.030 1.52 1.0 0.84", "132 Ga3 1.007 1.64 0.3 0.35", "133 Ga3 0.986 1.80 1.0 1.00", "134 Ga3 0.976 2.27 0.6 1.25", "135 Ga3 0.973 2.05 0.4 0.75", "136 Ga3 0.992 1.71 0.6 0.42", "137 Ga3 0.992 1.80 0.8 0.66", "138 Ga3 0.981 2.20 0.4 1.34", "139 Ga3 0.997 1.72 0.5 0.73", "140 Ga3 0.975 2.41 0.6 0.79", "141 Ga3 0.980 1.83 0.2 0.80", "142 Ga3 0.981 2.06 1.0 0.59", "143 Ga3 0.977 1.88 0.8 0.70", "144 Ga4 1.021 1.60 0.4 1.47", "145 Ga3 0.974 2.14 0.6 0.49", "146 Ga3 0.981 2.38 0.2 1.17", "147 Ga3 0.973 2.25 0.6 1.27", "150 Ga3 0.976 2.14 0.8 0.62", "151 Ga3 0.976 2.20 0.3 0.55", "152 Ga3 1.009 1.64 0.9 0.92", "153 Ga3 0.982 1.87 0.3 1.37", "154 Ga3 0.982 1.86 0.7 0.00", "155 Ga3 0.976 2.27 0.6 1.13", "156 Ga3 0.968 2.08 0.5 1.18", "157 Ga3 0.987 1.78 1.0 0.77", "158 Ga3 0.972 2.57 0.5 0.89", "159 Ga3 0.979 2.13 0.7 0.94", "160 Ga3 0.971 2.42 0.4 1.16", "161 Ga3 1.053 1.43 0.6 1.25", "162 Ga3 0.975 2.05 0.3 1.42", "163 Ga3 0.977 1.84 0.6 0.52", "164 Ga3 0.966 2.50 0.9 0.70", "165 Ga3 0.968 2.08 0.8 0.31", "166 Ga3 0.970 2.54 0.2 0.48", "167 Ga3 1.003 1.65 1.0 0.39", "168 Ga3 0.976 2.00 0.6 0.93", "169 Ga3 0.972 2.22 0.3 0.96", "170 Ga3 1.029 1.58 0.3 1.17", "171 Ga3 1.005 1.67 0.6 1.30", "172 Ga3 0.972 2.06 0.6 1.12", "174 Ga3 0.976 2.27 0.6 0.94", "175 Ga3 0.973 2.55 0.3 0.69", "176 Ga3 0.978 2.13 0.6 0.36", "177 Ga3 0.988 2.02 0.6 1.67", "178 Ga3 0.984 1.79 0.4 0.79", "179 Ga3 0.969 2.43 0.7 1.07"], "mean_eV": 0.85, "standard_deviation_eV": 0.36, "mean_by_metals_eV": {"Ga3": "0.84 at 97 sites", "Ga4": "1.13 at 5 sites"}}, "O_on_which_no_minimum_was_kept": {"Ga3": 5}, "cell's_gap_eV": {"r²SCAN": 2.52, "HSE06": 3.67, "DD-PBE0": 4.97, "HISS": 4.71, "HSE06, relaxed": 3.71}, "lowest_at_charge_+1": [{"site": "O 154 (Ga3)", "its_metals_in_the_perfect_film_(and_how_many_O_each_has)": "Ga at 1.81 Å (4 O), Ga at 1.82 Å (5 O), Ga at 2.09 Å (6 O)", "hydrogen_is": "a hydroxyl", "hydrogen": [{"nearest_O_Å": 0.982, "next_O_Å": 1.87, "between_those_O_Å": 2.82, "nearest_O's_metals": "Ga at 1.88 Å (4 O), Ga at 1.96 Å (5 O)", "Bader_charge_e": 0.63}], "H's_wavenumbers_cm⁻¹": [3393, 1172, 671], "film's_change": {"furthest_move": "O by 0.68 Å", "move_over_0.5_Å": "1 O", "bonds_broken": "2 Ga–O"}, "atoms_within_3.5_Å_xyz": "H 0.00 0.00 0.00; O -0.32 0.92 -0.14; O 0.10 -1.80 0.47; Ga -1.91 0.87 -1.29; O 1.50 -0.19 -1.95; Ga 0.89 2.34 0.05; O -1.24 -0.15 2.28; Ga 0.12 -1.40 2.28; O -0.84 -0.02 -2.71; Ga 0.33 -1.64 -2.38; Ga -2.75 -0.55 1.26; O 2.91 -1.09 0.24; Ga 1.78 -2.56 0.13; O -3.10 -0.29 -0.51; O 1.64 -0.39 2.73; Ga 0.61 1.28 -2.89; O -1.08 -2.67 -1.77; O 0.97 2.76 -1.76; Ga -1.31 -3.24 0.01", "formation_energy_eV": {"r²SCAN": -0.3, "HSE06": 0.0, "DD-PBE0": 0.55, "HISS": 0.4, "HSE06, relaxed": 0.02}}, {"site": "O 102 (Ga3)", "its_metals_in_the_perfect_film_(and_how_many_O_each_has)": "Ga at 1.86 Å (4 O), Ga at 1.92 Å (5 O), Ga at 1.98 Å (6 O)", "hydrogen_is": "a hydroxyl", "hydrogen": [{"nearest_O_Å": 0.973, "next_O_Å": 2.39, "between_those_O_Å": 3.2, "nearest_O's_metals": "Ga at 1.96 Å (4 O), Ga at 2.13 Å (5 O), Ga at 2.15 Å (6 O)", "Bader_charge_e": 0.62}], "H's_wavenumbers_cm⁻¹": [3635, 926, 716], "film's_change": {"furthest_move": "O by 0.18 Å"}, "atoms_within_3.5_Å_xyz": "H 0.00 0.00 0.00; O 0.15 -0.46 0.84; O -1.71 0.44 -1.60; Ga 0.86 0.64 2.29; Ga -1.71 -0.79 1.87; O 0.18 2.19 1.71; O -2.37 0.91 1.21; Ga 0.78 -2.48 1.08; O 0.11 -2.82 -0.62; O 0.65 -0.38 -2.92; Ga 0.92 -2.07 -2.22; O -2.69 -1.74 0.34; O 3.21 0.41 0.46; Ga -1.74 -2.68 -0.91; Ga -1.20 -0.41 -3.08; Ga -1.64 2.66 1.20; O -0.77 -2.53 2.10; O -0.37 -0.22 3.36", "formation_energy_eV": {"r²SCAN": -0.29, "HSE06": -0.01, "DD-PBE0": 0.52, "HISS": 0.36, "HSE06, relaxed": 0.02}}], "lowest_H⁻_at_charge_−1,_from_170_starts": [{"hydrogen_is": "H on metal", "hydrogen": [{"nearest_O_Å": 2.517, "its_metals": "Ga at 1.59 Å (4 O)", "Bader_charge_e": -0.45}], "H's_wavenumbers_cm⁻¹": [1758, 762, 736], "film's_change": {"furthest_move": "O by 0.63 Å", "move_over_0.5_Å": "1 O and 1 Ga", "bonds_made": "1 Ga–O"}, "atoms_within_3.5_Å_xyz": "H 0.00 0.00 0.00; Ga 0.62 0.78 -1.25; Ga -2.01 -0.96 0.66; O -1.86 0.71 1.54; O 2.43 0.31 -0.87; O -0.16 -0.31 -2.61; O -1.03 -2.47 0.08; O 0.27 2.61 -0.68; O -2.47 -0.25 -1.11; Ga -0.05 -2.67 -1.48; Ga -0.57 0.40 3.00; Ga 0.25 3.02 1.09; O 1.73 -2.54 -1.08; O 0.36 2.05 2.64; O -1.34 -1.35 2.93", "formation_energy_eV": {"r²SCAN": 0.37, "HSE06": 0.23, "DD-PBE0": -0.3, "HISS": -0.09, "HSE06, relaxed": 0.2}}, {"hydrogen_is": "H on metal", "hydrogen": [{"nearest_O_Å": 2.41, "its_metals": "Ga at 1.62 Å (3 O), Ga at 1.83 Å (4 O)", "Bader_charge_e": -0.45}], "H's_wavenumbers_cm⁻¹": [1730, 1066, 498], "film's_change": {"furthest_move": "O by 1.11 Å", "move_over_0.5_Å": "1 O", "bonds_broken": "2 Ga–O", "bonds_made": "2 Ga–O"}, "atoms_within_3.5_Å_xyz": "H 0.00 0.00 0.00; Ga -0.32 1.19 -1.05; Ga -1.01 -1.07 1.10; O -2.39 -0.03 0.32; O 0.69 -1.50 1.82; O 1.40 1.11 -1.77; O -1.63 0.60 -2.25; O -0.46 2.94 -0.51; O 1.20 1.35 2.42; O 0.25 -3.20 -0.35; O -1.78 -0.48 2.72; Ga 2.46 -0.41 -2.15; Ga -2.97 -0.38 -1.38; O 2.45 -1.94 -1.25; Ga 1.56 -0.39 3.03; O -2.04 -2.66 0.89", "formation_energy_eV": {"r²SCAN": 0.55, "HSE06": 0.41, "DD-PBE0": -0.13, "HISS": 0.03, "HSE06, relaxed": 0.38}}], "level_(+1/−1)_with_H⁻_alone_at_−1,_from_the_conduction_edge_eV": {"r²SCAN": 0.33, "HSE06": 0.12, "DD-PBE0": -0.41, "HISS": -0.23, "HSE06, relaxed": 0.09}, "methods_agree_on_its_sign": false, "lowest_hydroxyls_beside_two_trapped_electrons_at_charge_−1,_from_324_starts": [{"hydrogen_is": "a hydroxyl", "hydrogen": [{"nearest_O_Å": 1.057, "next_O_Å": 1.41, "between_those_O_Å": 2.46, "nearest_O's_metals": "Ga at 1.86 Å (5 O), Ga at 1.88 Å (4 O)", "Bader_charge_e": 0.65}], "trapped_electrons": {"of_the_highest_filled_level": "Ga with 3 O has 42% (and gains 1.06 e)"}, "H's_wavenumbers_cm⁻¹": [2050, 1323, 1170], "film's_change": {"furthest_move": "Ga by 2.51 Å", "move_over_0.5_Å": "2 Ga and 2 O", "bonds_broken": "2 Ga–O", "bonds_made": "1 Ga–O"}, "atoms_within_3.5_Å_xyz": "H 0.00 0.00 0.00; O -0.44 0.61 -0.75; O 0.48 -0.97 0.91; Ga -2.02 -0.20 -1.37; Ga -1.25 2.22 -0.29; O -1.88 -1.80 -0.63; Ga -0.43 -2.62 0.43; O -0.42 1.12 2.44; Ga -0.29 -0.80 2.73; Ga 2.31 -0.75 1.60; O 2.31 1.11 1.54; O 0.64 -2.89 -1.29; O -3.01 1.11 -0.52; O 0.39 3.28 -0.44; O -1.28 -2.29 2.19", "formation_energy_eV": {"r²SCAN": 0.46, "HSE06": 0.34, "DD-PBE0": -0.06, "HISS": 0.33, "HSE06, relaxed": 0.31}, "notes": ["The film doesn't go back once this form is undone, but in r²SCAN stays 1.45 eV over where it began, which could hide a gain of its own."]}, {"hydrogen_is": "a hydroxyl", "hydrogen": [{"nearest_O_Å": 0.968, "next_O_Å": 2.26, "between_those_O_Å": 2.59, "nearest_O's_metals": "Ga at 1.99 Å (5 O), Ga at 2.09 Å (4 O)", "Bader_charge_e": 0.59}], "trapped_electrons": {"of_the_highest_filled_level": "Ga with 3 O has 30% (and gains 0.87 e), Ga with 4 O has 14% (and gains 0.31 e)", "closest_of_those_metals": "Ga–Ga at 2.63 Å, against 3.33 in the perfect film"}, "H's_wavenumbers_cm⁻¹": [3716, 942, 681], "film's_change": {"furthest_move": "O by 2.11 Å", "move_over_0.5_Å": "1 O", "bonds_broken": "1 Ga–O", "bonds_made": "1 Ga–O"}, "atoms_within_3.5_Å_xyz": "H 0.00 0.00 0.00; O -0.71 0.64 -0.16; O 1.57 0.89 -1.36; Ga -0.14 1.52 -1.85; O 0.72 -1.92 -1.43; Ga -2.60 -0.24 -0.03; Ga -1.26 -2.01 -1.44; Ga -1.40 1.04 2.41; O 0.44 0.57 2.92; O 0.42 -2.22 2.15; Ga 2.15 -0.80 -2.14; O -2.08 -0.74 2.42; O -2.83 1.34 1.09; Ga 3.02 1.42 -0.36; O -0.99 0.54 -3.17; O -0.63 3.23 -1.19", "formation_energy_eV": {"r²SCAN": 0.52, "HSE06": 0.33, "DD-PBE0": -0.14, "HISS": 0.17, "HSE06, relaxed": 0.3}}, {"hydrogen_is": "a hydroxyl", "hydrogen": [{"nearest_O_Å": 0.987, "next_O_Å": 1.69, "between_those_O_Å": 2.64, "nearest_O's_metals": "Ga at 1.89 Å (5 O), Ga at 1.99 Å (4 O)", "Bader_charge_e": 0.62}], "trapped_electrons": {"of_the_highest_filled_level": "Ga with 3 O has 26% (and gains 0.69 e), Ga with 4 O has 19% (and gains 0.45 e)", "closest_of_those_metals": "Ga–Ga at 2.54 Å, against 3.25 in the perfect film"}, "H's_wavenumbers_cm⁻¹": [3265, 1153, 849], "film's_change": {"furthest_move": "O by 1.47 Å", "move_over_0.5_Å": "1 O", "bonds_broken": "2 Ga–O"}, "atoms_within_3.5_Å_xyz": "H 0.00 0.00 0.00; O -0.79 -0.18 -0.56; O 0.94 0.34 1.36; Ga -0.60 0.48 -2.32; O 0.20 -2.45 0.62; Ga -1.56 -1.99 -0.23; Ga 1.17 -1.47 1.88; Ga -1.30 2.40 0.12; O -1.72 1.45 1.63; Ga -0.47 0.60 2.71; O -0.66 2.23 -1.65; O 1.15 0.00 -2.63; Ga 2.44 1.35 0.91; O 2.11 2.03 -0.86; O -2.29 -1.54 1.50; O -0.15 -1.19 3.17; O 0.17 3.45 0.51", "formation_energy_eV": {"r²SCAN": 0.54, "HSE06": 0.3, "DD-PBE0": -0.23, "HISS": -0.02, "HSE06, relaxed": 0.27}}], "that_level_with_the_lower_of_H⁻_and_a_hydroxyl_beside_two_trapped_electrons_eV": {"r²SCAN": 0.33, "HSE06": 0.12, "DD-PBE0": -0.41, "HISS": -0.23, "HSE06, relaxed": 0.09}, "methods_agree_on_that_one's_sign": false, "notes": ["The defect was undone at 76 minima of charge +1, and the film gained under 0.05 eV at each."], "run_times": ["rough r²SCAN relaxations of a search, in our DFT code, 170 runs (180 to 181 atoms): 178 to 2,428 s each on 4 vCPUs (AMD EPYC, Intel Xeon).", "r²SCAN single points at the search's sites, with the search for lower states, in our DFT code, 5 runs (181 atoms): 27 to 82 s each on one H200.", "r²SCAN single points at the search's sites, with the search for lower states, in our DFT code (181 atoms): 12 s on one H100.", "r²SCAN relaxation and single point, in our DFT code, 9 runs (181 atoms): 10 to 12 s each on one H200.", "single points in HSE06, DD-PBE0, HISS, with the search for lower states, in our DFT code, 21 runs (180 to 181 atoms): 35 to 53 s each on one H200.", "HSE06 relaxation and single point, in our DFT code, 10 runs (180 to 181 atoms): 18 to 30 s each on one H200.", "r²SCAN relaxation and single point, in our DFT code, 5 runs (180 to 181 atoms): 205 to 269 s each on 8 vCPUs (AMD EPYC).", "rough r²SCAN relaxations of a search, in our DFT code (180 atoms): 46 s on 8 vCPUs (AMD EPYC).", "single points in r²SCAN, HSE06, DD-PBE0, HISS, with the search for lower states, in our DFT code (180 atoms): 123 s on one H200.", "single points in HSE06, with the search for lower states, in our DFT code (180 atoms): 40 s on one H200.", "the whole cell's rough r²SCAN force constants, by finite differences, in our DFT code, 17 runs (181 atoms): 112 to 165 s each on one H200.", "r²SCAN saddle search and single point, in our DFT code, 11 runs (181 atoms): 12 to 18 s each on one H200.", "HSE06 saddle search and single point, in our DFT code, 10 runs (181 atoms): 23 to 30 s each on one H200.", "the molecule H₂ in each method, in our DFT code (2 atoms): 47 s on one H200.", "r²SCAN saddle search and single point, in our DFT code, 5 runs (181 atoms): 211 to 529 s each on 8 vCPUs (AMD EPYC, Intel Xeon).", "single points in HSE06, DD-PBE0, HISS, with the search for lower states, in our DFT code, 8 runs (181 atoms): 42 to 58 s each on one H100.", "HSE06 saddle search and single point, in our DFT code, 5 runs (181 atoms): 25 to 36 s each on one H100.", "the whole cell's rough r²SCAN force constants, by finite differences, in our DFT code, 5 runs (181 atoms): 124 to 165 s each on one H100.", "r²SCAN force constants by finite differences, in our DFT code, 8 runs (181 atoms): 10 to 15 s each on one H200.", "HSE06 relaxation and single point, in our DFT code, 3 runs (181 atoms): 25 to 36 s each on one H100.", "r²SCAN force constants by finite differences, in our DFT code, 3 runs (181 atoms): 345 to 774 s each on 8 vCPUs (AMD EPYC, Intel Xeon)."]}